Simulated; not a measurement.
{"formula": "Nb6AlSn", "space_group": "Pm-3", "property": "electric field gradients and quadrupole couplings", "method": {"name": "r²SCAN", "program": "dft", "known_error": "In our tests on 74 crystals, none a known magnet or with a U, 83 quadrupole couplings lay typically 10% from the measured ones, but small ones can be far off, and in four salts with nearly degenerate d orbitals Fe's Mössbauer splittings were mostly 1.6 to 3 times too large."}, "notes": ["The gradients are for atoms at rest. Vzz is the tensor's principal value of largest size. A coupling is the size of eQVzz/h, for the isotope's tabulated quadrupole moment Q (Stone, IAEA, INDC(NDS)-0833, 2021).", "Spin–orbit coupling is left out, which can move the gradients at and beside Sn. In our tests it moved some heavy elements' by next to nothing, and Bi's in Bi₂Se₃ by over half.", "The gradients are those of the magnetic state, whose order, uneven filling of the orbitals or slight distortion can give a site a gradient or an asymmetry that the structure's symmetry forbids. Where it makes a site's atoms differ, the largest is given. An NQR line leaves out the hyperfine field of that order, which would split it."], "caution": "The crystal's structure or ground state is in some doubt; see the notes after the results.", "values": {"sites": {"Nb": {"Vzz_1e21_V_per_m2": 11.0, "asymmetry": 0.44, "Vzz_axis": "along ⟨100⟩ (towards a neighbouring Nb)", "isotope": "93Nb", "quadrupole_coupling_size_MHz": 85.3, "highest_NQR_line_MHz": 14.0}, "Al": {"Vzz_1e21_V_per_m2": 0.0}, "Sn": {"Vzz_1e21_V_per_m2": 0.0}}}, "structure": {"cell": {"a": 5.245}, "sites": [["Nb", "6f", 0.2411, 0, 0.5], ["Al", "1a", 0, 0, 0], ["Sn", "1b", 0.5, 0.5, 0.5]], "relaxed_in": "r²SCAN", "starting_structure": "a calculated one from the Materials Project"}, "ground_state": {"method": "r²SCAN", "program": "dft", "energy_above_hull_meV_per_atom": 23, "magnetic_order": "ferromagnetic", "kind_of_order_is_decided_in_this_method": false}, "notes_on_the_results": {"notes": ["By Löwdin's projections, Nb's d orbitals hold 4.37 electrons, and dxy + dx²−y² − (dxz + dyz)/2 − dz² is −0.09, with z along the axis of Vzz. These counts move charge from anions to cations, so they compare only between sites with like neighbours, and to about 0.03 electron. A positive imbalance makes Vzz more positive, but uneven p orbitals, which aren't counted, often outweigh it.", "The remaining notes are on the crystal's structure and ground state.", "The magnetic order is undecided, since the lowest states are too close to rank with confidence. DFT often gives a metal weak moments that the real one lacks, so this one's may not be real."]}, "run_times": {"this_property": ["r²SCAN single point with electric field gradients, 2 runs (8 atoms, spin-polarised): 21 s (1,372 k-points) and 25 s (2,662 k-points) on 16 vCPUs (AMD EPYC).", "r²SCAN single point (8 atoms, 686 k-points, spin-polarised): 35 s on 4 vCPUs (AMD EPYC).", "Together these used 15 vCPU-minutes."]}}